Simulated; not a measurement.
{"material": "amorphous La₅₂Al₂₁Lu₁₆Sc₁₁ oxide", "family": "amorphous high-κ oxides", "design": {"base": "La", "second": "Sc", "second_percent": 11, "third": "Lu", "third_percent": 16, "fourth": "Al", "fourth_percent": 21, "nitrogen": 0}, "nominal_atomic_percent": {"Al": 8.4, "La": 20.8, "Lu": 6.4, "O": 60.0, "Sc": 4.4}, "method": "One cell of this glass, which learned potentials quenched from the melt and DFT then relaxed. One cell's values scatter about the glass's. Springs kept the hot anions from pairing. So fast a quench leaves more disorder than a real glass has, and the composition may really crystallise or unmix. VASP then calculated the cells in r²SCAN+rVV10 at one k-point, without spin. A cell counts as relaxed if no force is over 0.15 eV/Å. A learned potential proposes how the ions follow a strain or a field, and directions in which it slides are pinned. That can leave one cell's modulus a fifth too high. The moduli are Voigt's averages, an upper bound. Neighbours are counted within 1.32 times the cation's usual distance to its three nearest anions, and their means are over the cations. The mean bond length averages each kind of bond's median. The formation energy is from the elements' crystals and molecules, whose runs had their own cutoff and k-meshes, with no correction. The electrons' responses are plain r²SCAN's. The spectrum is of independent electrons on a finer mesh, with the empty bands raised by HSE06's shift. Tauc's line is fitted where α is 30,000 to 200,000 per cm, and no gap is given where it ends well below the cells' lowest transitions. The index is at 633 nm, from ε∞ in a finite field, with that spectrum's dispersion.", "check_against_measurements": {"summary": "Against measurements on dense films and bulk glasses of oxides and oxynitrides, this method's mean error, and its root-mean-square error in a change, were: density 1% low and 5% (45 cases); Young's modulus 18% low and 21% (29 cases); index 1% high and 3% (34 cases); dielectric constant κ 3% low and 37% (76 cases); Tauc gap 13% low and 23% (31 cases, and 1 with no value). Over amorphous materials of all sorts, they were 1% high and 2% for 50 bond lengths, and 1% high and 13% for 53 coordination numbers. No formation energy or thermal conductivity was compared.", "properties": {"density": {"bar": "met", "least_change_taken_as_resolved": "12%"}, "Young's modulus": {"bar": "missed, with an error in a change of 21% (23% among films), against a bar of 11% and 64% for predicting no change", "least_change_taken_as_resolved": "26%"}, "refractive index": {"bar": "missed, with an error in a change of 4.1% among films, against a bar of 3.5% and 19% for predicting no change", "least_change_taken_as_resolved": "7%"}, "dielectric constant κ": {"bar": "missed, with an error in a change of 37% (45% among films), against a bar of 15% and 90% for predicting no change", "least_change_taken_as_resolved": "57%"}, "Tauc gap": {"bar": "missed, with an error in a change of 23%, against a bar of 9% and 39% for predicting no change", "least_change_taken_as_resolved": "26%"}, "mean bond length": {"bar": "missed, with an error in a change of 2.7% among films, against a bar of 2% and 22% for predicting no change", "least_change_taken_as_resolved": "4%"}, "mean coordination number": {"bar": "missed, with an error in a change of 13% (15% among films), against a bar of 10% and 69% for predicting no change", "least_change_taken_as_resolved": "17%"}}}, "known_limit": "In the comparison with measurements, five of nine films with much La or Zr had a calculated κ of 1.6 to 1.8 times the measured one, though two of LaLuO₃ had a third too little. So a rise in κ that comes from adding either may not be real.", "atoms_in_the_cell": {"Al": 9, "La": 21, "Lu": 6, "O": 60, "Sc": 4}, "density_g_per_cm3": 5.684, "youngs_modulus_gpa": 80.628, "mean_coordination": 5.75, "mean_bond_length_angstrom": 2.279, "formation_energy_ev_per_atom": -3.59, "bulk_modulus_gpa": 79.53, "shear_modulus_gpa": 30.288, "failures": [], "structure_from_the_learned_potential": {"cubic_cell_side_angstrom": 11.6, "positions_angstrom": {"Al": [[8.459, 8.454, 2.685], [3.243, 7.258, 3.196], [8.609, 3.162, 11.496], [2.856, 1.321, 10.557], [7.067, 5.519, 7.435], [4.108, 0.969, 2.194], [2.692, 1.74, 5.236], [7.112, 0.726, 10.447], [6.389, 3.358, 2.037]], "La": [[8.509, 4.185, 5.068], [8.392, 9.438, 5.548], [6.008, 0.696, 4.538], [4.873, 8.289, 6.337], [4.651, 4.469, 5.539], [2.395, 6.393, 9.333], [0.007, 10.337, 6.982], [0.096, 4.191, 11.452], [8.039, 6.716, 11.465], [0.308, 3.437, 7.334], [8.838, 0.432, 1.529], [8.365, 1.879, 7.909], [10.334, 6.624, 8.206], [8.256, 9.779, 8.94], [0.966, 1.017, 1.579], [10.786, 6.446, 2.902], [10.82, 9.189, 11.464], [5.824, 9.579, 1.175], [1.512, 7.011, 5.796], [4.339, 0.54, 7.812], [5.52, 3.959, 9.829]], "Lu": [[2.922, 10.53, 4.359], [6.469, 6.468, 3.259], [2.041, 9.582, 9.357], [9.473, 0.886, 4.934], [0.013, 3.108, 3.847], [4.315, 5.914, 0.811]], "O": [[9.79, 8.707, 7.215], [6.088, 4.028, 7.485], [11.219, 6.31, 0.681], [8.484, 9.415, 1.251], [9.766, 8.477, 3.853], [10.369, 2.685, 5.744], [7.663, 2.055, 5.563], [1.141, 1.732, 10.73], [8.751, 5.062, 7.264], [1.483, 8.268, 10.828], [10.577, 1.94, 8.543], [4.295, 2.128, 5.921], [1.676, 3.154, 5.329], [11.463, 5.594, 6.333], [1.415, 10.777, 2.915], [0.054, 10.581, 9.428], [10.09, 4.437, 3.555], [3.827, 2.412, 9.539], [4.564, 6.185, 10.278], [3.053, 11.413, 9.613], [4.802, 10.673, 5.873], [6.478, 6.178, 5.821], [1.051, 8.13, 7.928], [3.322, 1.078, 0.657], [10.504, 10.687, 5.056], [2.261, 5.618, 0.027], [6.639, 0.042, 0.36], [1.586, 6.664, 3.305], [8.469, 6.715, 2.288], [3.842, 8.498, 8.595], [6.68, 8.71, 7.634], [0.475, 5.065, 9.121], [9.065, 4.752, 11.018], [3.586, 8.416, 4.431], [6.967, 8.57, 3.652], [4.643, 10.97, 2.776], [0.8, 3.327, 1.919], [5.638, 4.226, 0.682], [6.897, 6.194, 9.04], [8.792, 11.41, 6.955], [6.584, 8.814, 10.591], [3.459, 6.074, 6.752], [2.15, 0.293, 6.115], [6.656, 4.322, 3.526], [1.124, 9.242, 5.186], [9.41, 7.968, 10.019], [10.106, 2.258, 11.549], [8.012, 11.403, 3.768], [7.925, 2.745, 1.462], [10.607, 1.334, 3.167], [6.048, 7.137, 1.256], [10.878, 11.348, 0.534], [6.428, 0.434, 8.85], [8.801, 0.152, 10.161], [4.372, 5.913, 3.323], [2.975, 1.238, 3.575], [5.434, 2.017, 2.622], [7.405, 2.503, 10.318], [0.087, 8.585, 1.885], [3.38, 7.816, 1.54]], "Sc": [[1.478, 7.269, 0.972], [11.566, 9.693, 3.611], [5.61, 7.749, 9.341], [10.887, 0.848, 10.233]]}}, "structure_relaxed_by_dft": {"cubic_cell_side_angstrom": 11.604, "positions_angstrom": {"Al": [[8.47, 8.445, 2.69], [3.231, 7.24, 3.226], [8.62, 3.17, 11.497], [2.851, 1.349, 10.548], [7.073, 5.503, 7.455], [4.087, 0.985, 2.191], [2.695, 1.741, 5.246], [7.118, 0.733, 10.454], [6.406, 3.352, 2.039]], "La": [[8.529, 4.189, 5.07], [8.379, 9.428, 5.555], [6.006, 0.705, 4.52], [4.882, 8.267, 6.333], [4.643, 4.448, 5.562], [2.405, 6.398, 9.328], [11.562, 10.317, 6.984], [0.106, 4.193, 11.445], [8.022, 6.72, 11.473], [0.284, 3.454, 7.329], [8.863, 0.443, 1.516], [8.375, 1.882, 7.914], [10.283, 6.592, 8.237], [8.262, 9.79, 8.963], [0.967, 1.01, 1.559], [10.795, 6.441, 2.882], [10.824, 9.185, 11.468], [5.849, 9.598, 1.208], [1.484, 7.016, 5.817], [4.356, 0.509, 7.805], [5.518, 3.944, 9.843]], "Lu": [[2.914, 10.527, 4.38], [6.468, 6.463, 3.281], [2.032, 9.598, 9.341], [9.473, 0.878, 4.923], [0.057, 3.107, 3.846], [4.319, 5.92, 0.809]], "O": [[9.776, 8.666, 7.213], [6.049, 4.049, 7.515], [11.231, 6.33, 0.66], [8.523, 9.401, 1.25], [9.773, 8.453, 3.864], [10.382, 2.674, 5.737], [7.653, 2.061, 5.581], [1.134, 1.75, 10.723], [8.739, 4.957, 7.309], [1.519, 8.29, 10.844], [10.594, 1.94, 8.542], [4.308, 2.111, 5.915], [1.716, 3.181, 5.38], [11.404, 5.61, 6.316], [1.419, 10.779, 2.899], [0.023, 10.58, 9.432], [10.12, 4.439, 3.567], [3.822, 2.441, 9.538], [4.588, 6.198, 10.274], [3.03, 11.458, 9.591], [4.82, 10.669, 5.859], [6.526, 6.176, 5.832], [1.054, 8.149, 7.93], [3.315, 1.092, 0.642], [10.49, 10.666, 5.037], [2.265, 5.623, 0.014], [6.651, 0.049, 0.366], [1.574, 6.652, 3.344], [8.468, 6.705, 2.295], [3.85, 8.524, 8.581], [6.685, 8.741, 7.628], [0.478, 5.08, 9.11], [9.064, 4.764, 11.015], [3.568, 8.407, 4.456], [6.975, 8.583, 3.656], [4.618, 10.987, 2.771], [0.809, 3.33, 1.9], [5.689, 4.256, 0.69], [6.939, 6.239, 9.032], [8.821, 11.401, 6.96], [6.571, 8.837, 10.598], [3.45, 6.066, 6.772], [2.154, 0.291, 6.121], [6.675, 4.313, 3.527], [1.116, 9.249, 5.174], [9.411, 7.972, 10.033], [10.114, 2.259, 11.55], [8.001, 11.421, 3.736], [7.935, 2.729, 1.456], [10.644, 1.316, 3.156], [6.046, 7.158, 1.265], [10.884, 11.35, 0.525], [6.433, 0.442, 8.857], [8.806, 0.167, 10.156], [4.366, 5.903, 3.364], [2.944, 1.267, 3.569], [5.414, 2.034, 2.617], [7.418, 2.508, 10.32], [0.099, 8.578, 1.883], [3.379, 7.805, 1.578]], "Sc": [[1.49, 7.284, 0.969], [11.567, 9.706, 3.597], [5.616, 7.772, 9.339], [10.902, 0.846, 10.224]]}}, "run_times": ["melt and quench on the learned potential PET-MAD-S 1.6 (with VASP's single points, to correct its pressure), 6 runs (100 atoms): 6,988 to 11,383 s each on 4 vCPUs (AMD EPYC).", "r²SCAN+rVV10 relaxation in VASP, 6 runs (100 atoms): 1,806 to 10,450 s each on 16 vCPUs (AMD EPYC).", "r²SCAN response to a field in VASP, 4 runs (100 atoms): 2,657 to 5,786 s each on 16 vCPUs (AMD EPYC, Intel Xeon).", "r²SCAN+rVV10 force constants in VASP, 4 runs (100 atoms): 1,900 to 2,926 s each on 16 vCPUs (AMD EPYC).", "r²SCAN+rVV10 elastic constants in VASP, 6 runs (100 atoms): 2,870 to 4,440 s each on 16 vCPUs (AMD EPYC, Intel Xeon).", "HSE06 levels in VASP, 4 runs (100 atoms): 485 to 2,224 s each on 16 vCPUs (AMD EPYC, Intel Xeon).", "r²SCAN optical spectrum in VASP, 4 runs (100 atoms): 1,687 to 4,332 s each on 16 vCPUs (AMD EPYC)."]}